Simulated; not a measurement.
{"formula": "Pt12Ga3Si", "space_group": "P4/mmm", "property": "relaxed structure and formation energy", "method": {"name": "r²SCAN", "program": "our DFT code", "known_error": "On alloys and other crystals with few anions or none in our tests, it missed measured formation enthalpies by 0.05 eV per atom and volumes by 1.5% on average. Its competing phases and elements may have used any of our builds. Put on one zero, their energies agreed within 0.13 meV per atom in nine of ten, but about one magnetic run in fifty ended in another state."}, "notes": ["The values with spin–orbit coupling rest on a further run, with no atom moved. All the others leave it out. In our tests on six compounds, our DFT code and VASP differed by 0.01 eV per atom on average in the coupling's effect on the formation energy.", "The hull is built from a list of measured and predicted phases of these elements, in the same method. Most of those were relaxed by a learned potential and then loosely by DFT, which in a few left the potential's cell as it was.", "In our tests the cohesive energies of 22 transition metals missed by 0.4 eV per atom on average, and a compound carries its elements' errors in proportion.", "The states at the Fermi level are averaged over about 0.1 eV.", "A label such as Pt1 counts that element's sites, in the structure's order.", "The formation energy is relative to fcc Pt, α-Ga and diamond Si.", "Our list of phases has no other structure of this formula, so none was compared."], "structure": {"cell": {"a": 3.9, "c": 15.596}, "sites": [["Pt", "1a", 0, 0, 0], ["Pt", "1b", 0, 0, 0.5], ["Pt", "2g", 0, 0, 0.2522], ["Pt", "4i", 0, 0.5, 0.1255], ["Pt", "4i", 0, 0.5, 0.3782], ["Ga", "1c", 0.5, 0.5, 0], ["Ga", "2h", 0.5, 0.5, 0.2477], ["Si", "1d", 0.5, 0.5, 0.5]], "relaxed_in": "r²SCAN", "before_relaxation": {"source": "a guess, made by putting other elements into a known structure and scaling its cell", "space_group": "P4/mmm", "cell": {"a": 3.929, "c": 15.656}, "sites": [["Pt", "1a", 0, 0, 0], ["Pt", "1b", 0, 0, 0.5], ["Pt", "2g", 0, 0, 0.2462], ["Pt", "4i", 0, 0.5, 0.1231], ["Pt", "4i", 0, 0.5, 0.3684], ["Ga", "1c", 0.5, 0.5, 0], ["Ga", "2h", 0.5, 0.5, 0.2445], ["Si", "1d", 0.5, 0.5, 0.5]]}}, "values": {"formation_energy_eV_per_atom": -0.439, "energy_above_hull_meV_per_atom": 72, "cohesive_energy_eV_per_atom": 5.52, "band_gap_eV": 0.0, "states_at_fermi_level_per_eV_per_atom": 0.53, "unenhanced_sommerfeld_coefficient_mJ_per_K2_per_mol_of_atoms": 1.24, "density_g_per_cm3": 18.05, "volume_Å3_per_atom": 14.83, "magnetic_order": "none", "formation_energy_with_spin_orbit_eV_per_atom": -0.411, "band_gap_with_spin_orbit_eV": 0.0, "states_at_fermi_level_with_spin_orbit_per_eV_per_atom": 0.45, "dimensions_of_bonding": 3, "is_polar": false, "nearest_neighbours_Å": {"Pt–Pt": 2.72, "Pt–Si": 2.72, "Pt–Ga": 2.73}, "neighbours": {"Pt1, Pt3 and Pt4": "4 Ga at 2.73 to 2.76 Å and 8 Pt at 2.76 to 2.78 Å [cuboctahedron]", "Pt2": "8 Pt at 2.72 Å and 4 Si at 2.76 Å [cuboctahedron]", "Pt5": "8 Pt (2 at 2.72, 4 at 2.76 and 2 at 2.77 Å), 2 Si at 2.72 Å and 2 Ga at 2.82 Å [cuboctahedron]", "Ga1 and Ga2": "12 Pt at 2.73 to 2.82 Å [cuboctahedron]", "Si": "12 Pt (8 at 2.72 and 4 at 2.76 Å) [cuboctahedron]"}, "shortest_distances_of_other_pairs_Å": {"Ga–Ga": 3.86, "Si–Si": 3.9, "Ga–Si": 3.93}, "lowest_mixture_of_other_formulas": [{"formula": "Pt3Ga", "space_group": "P4/mbm", "share_of_atoms": 0.75, "formation_energy_eV_per_atom": -0.48, "structure_is_from": "the Materials Project"}, {"formula": "Pt5Si2", "space_group": "I4/m", "share_of_atoms": 0.219, "formation_energy_eV_per_atom": -0.69, "structure_is_from": "our own calculations"}, {"formula": "Pt", "share_of_atoms": 0.031}], "energy_above_that_mixture_meV_per_atom": 72}, "notes_on_the_results": {"notes": ["DFT reaches this structure both by itself and after a learned potential has taken the relaxation's first steps. No distortion of lower symmetry was looked for, except any that an order of spins or orbitals brings, so the crystal may be unstable against one.", "No lower state came from starting with parallel spins."]}, "run_times": {"relaxation_and_ground_state": ["The learned potential PET-MAD, first guess at the structure, which DFT may not use (16 atoms): 12 s on 4 vCPUs (AMD EPYC).", "Our DFT code, r²SCAN single point, 3 runs (16 atoms): from 14 s (32 k-points, spin-polarised) to 21 s (243 k-points, light settings) on 4 vCPUs (Intel Xeon), summing to 55 s.", "Our DFT code, r²SCAN single point, 3 runs (16 atoms): from 5 s (243 k-points, spin-polarised, light settings) to 17 s (864 k-points) on 16 vCPUs, summing to 34 s.", "Our DFT code, r²SCAN relaxation (16 atoms, 196 k-points, 4 steps): 19 s on 16 vCPUs (Intel Xeon).", "Our DFT code, r²SCAN relaxation (16 atoms, 64 k-points, 5 steps): 23 s on 4 vCPUs (Intel Xeon).", "Our DFT code, r²SCAN single point with band energies (16 atoms, 196 k-points, bands at 111 k-points): 13 s on 16 vCPUs (Intel Xeon).", "Our DFT code, r²SCAN single point with density of states (16 atoms, 98 k-points, 784-point k-mesh for the density of states): 7 s on 16 vCPUs (AMD EPYC).", "Our DFT code, r²SCAN+SOC single point with density of states (16 atoms, 98 k-points, 784-point k-mesh for the density of states): 62 s on 16 vCPUs (Intel Xeon).", "Together these used 42 vCPU-minutes."]}}